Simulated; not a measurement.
{"formula": "Tl3RhCl7", "space_group": "Cm", "property": "electric field gradients and quadrupole couplings", "method": {"name": "r²SCAN+rVV10", "program": "dft", "known_error": "In our tests on 74 crystals, 83 quadrupole couplings of various elements lay typically 10% from the measured ones, and within 25% four times in five, though small ones can be far off."}, "notes": ["The gradients are for atoms at rest. Vzz is the tensor's principal value of largest size. A coupling is the size of eQVzz/h, for the isotope's tabulated quadrupole moment Q (Stone, IAEA, INDC(NDS)-0833, 2021). A site's number counts its element's sites in the structure's order.", "Spin–orbit coupling is left out, which can move the gradients at and beside Tl. In our tests it moved some heavy elements' by next to nothing, and Bi's in Bi₂Se₃ by over half.", "We haven't compared a gradient at Tl1 and Tl2 with measurement, so the known error doesn't cover it."], "caution": "Some of these results are doubtful; see the notes after them.", "values": {"sites": {"Tl1": {"Vzz_1e21_V_per_m2": -23.7, "asymmetry": 0.28}, "Tl2": {"Vzz_1e21_V_per_m2": -9.96, "asymmetry": 0.94}, "Rh": {"Vzz_1e21_V_per_m2": 5.04, "asymmetry": 0.7}, "Cl1": {"Vzz_1e21_V_per_m2": 16.4, "asymmetry": 0.14, "Vzz_axis": "towards a neighbouring Rh", "isotope": "35Cl", "quadrupole_coupling_size_MHz": 32.4, "highest_NQR_line_MHz": 16.3}, "Cl2": {"Vzz_1e21_V_per_m2": 18.0, "asymmetry": 0.18, "Vzz_axis": "towards a neighbouring Rh", "isotope": "35Cl", "quadrupole_coupling_size_MHz": 35.5, "highest_NQR_line_MHz": 17.9}, "Cl3": {"Vzz_1e21_V_per_m2": -8.81, "asymmetry": 0.21, "Vzz_axis": "at 83° to its shortest bond (to Tl)", "isotope": "35Cl", "quadrupole_coupling_size_MHz": 17.4, "highest_NQR_line_MHz": 8.77}, "Cl4": {"Vzz_1e21_V_per_m2": 17.8, "asymmetry": 0.59, "Vzz_axis": "towards a neighbouring Rh", "isotope": "35Cl", "quadrupole_coupling_size_MHz": 35.2, "highest_NQR_line_MHz": 18.6}, "Cl5": {"Vzz_1e21_V_per_m2": 17.3, "asymmetry": 0.56, "Vzz_axis": "towards a neighbouring Rh", "isotope": "35Cl", "quadrupole_coupling_size_MHz": 34.2, "highest_NQR_line_MHz": 18.0}}}, "structure": {"cell": {"a": 9.793, "b": 9.864, "c": 6.863, "beta": 117.52}, "sites": [["Tl", "2a", 0, 0, 0], ["Tl", "4b", 0.009, 0.2538, 0.6079], ["Rh", "2a", 0.5133, 0, 0.1238], ["Cl", "2a", 0.3674, 0, 0.3142], ["Cl", "2a", 0.6544, 0, 0.9249], ["Cl", "2a", 1.0452, 0, 0.4279], ["Cl", "4b", 0.1722, 0.3326, 0.359], ["Cl", "4b", 0.355, 0.173, 0.8978]], "relaxed_in": "r²SCAN+rVV10", "starting_structure": "a calculated one from the Alexandria database"}, "ground_state": {"method": "r²SCAN+rVV10", "program": "dft", "energy_above_hull_meV_per_atom": 100, "magnetic_order": "none"}, "notes_on_the_results": {"notes": ["By Löwdin's projections, Cl2's p orbital along the axis of Vzz holds 1.60 electrons, and the two across it 1.87 each on average; Cl4's p orbital along the axis of Vzz holds 1.58 electrons, and the two across it 1.87 each on average; Cl5's p orbital along the axis of Vzz holds 1.60 electrons, and the two across it 1.87 each on average. These counts move charge from anions to cations, so they compare only between sites with like neighbours, and to about 0.03 electron. In our tests such counts followed large changes of a gradient, but not always those of about 10%.", "At Tl1, Tl2 and Rh, a coarser mesh of k-points may change the gradient by up to a quarter, or by 0.04 × 10²¹ V/m² where it is small.", "Where the asymmetry is near 1, Vzz's sign and axis say little.", "The remaining notes are on the crystal's structure and ground state.", "The crystal's relaxation moved far from the starting structure.", "The ground state's Fermi level lies about 0.2 eV below a gap of about 1.2 eV, with 1 hole between them for every 11 atoms.", "In our runs, under 1% of the halogen-rich crystals that began from a measured structure were metals without moments. So the real crystal may distort, split its valences or take moments, and have a gap, though HSE06 seldom opened one in such a metal's own structure."]}, "run_times": {"this_property": ["r²SCAN+rVV10 single point with electric field gradients, 2 runs (11 atoms): 45 s (640 k-points) and 87 s (324 k-points) on 16 vCPUs (Intel Xeon).", "r²SCAN+rVV10 single point (11 atoms, 324 k-points): 43 s on 16 vCPUs (Intel Xeon).", "Together these used 47 vCPU-minutes."]}}